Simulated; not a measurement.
{"formula": "WCrNiIr", "space_group": "Pmmm", "property": "electric field gradients and quadrupole couplings", "method": {"name": "r²SCAN", "program": "our DFT code", "known_error": "These runs use our DFT code's usual PAW data, as the ground state did."}, "notes": ["The gradients are for atoms at rest. Vzz is the tensor's principal value of largest size. A coupling is the size of eQVzz/h, for the isotope's tabulated quadrupole moment Q (Stone, IAEA, INDC(NDS)-0833, 2021).", "Spin–orbit coupling is left out, which can move the gradients at and beside W and Ir. In our tests it moved some heavy elements' by next to nothing, and Bi's in Bi₂Se₃ by over half.", "We haven't compared a gradient at W with measurement, so the known error doesn't cover it.", "The gradients are those of the magnetic state, whose order, uneven filling of the orbitals or slight distortion can give a site a gradient or an asymmetry that the structure's symmetry forbids. Where it makes a site's atoms differ, the largest is given. An NQR line leaves out the hyperfine field of that order, which would split it.", "The remaining notes are on the crystal's structure and ground state.", "r²SCAN puts the magnetic metals Cr, Fe and Co too low in energy beside many of their compounds, so one that has been made can seem unstable, most of all where that element is among its competing phases.", "r²SCAN can give a metal moments that are too large, or that the real one lacks, and can choose the wrong order."], "caution": "Some of these results are doubtful; see the notes after them.", "values": {"sites": {"W": {"Vzz_1e21_V_per_m2": 6.34, "asymmetry": 0.59}, "Cr": {"Vzz_1e21_V_per_m2": -2.95, "asymmetry": 0.05, "isotope": "53Cr", "quadrupole_coupling_size_MHz": 10.7, "highest_NQR_line_MHz": 5.34}, "Ni": {"Vzz_1e21_V_per_m2": -1.4, "asymmetry": 0.68, "isotope": "61Ni", "quadrupole_coupling_size_MHz": 5.5, "highest_NQR_line_MHz": 2.95}, "Ir": {"Vzz_1e21_V_per_m2": -11.6, "asymmetry": 0.03, "Vzz_axis": "along c", "isotope": "191Ir", "quadrupole_coupling_size_MHz": 229, "highest_NQR_line_MHz": 115}}}, "structure": {"cell": {"a": 3.696, "b": 3.699, "c": 3.834}, "sites": [["W", "1a", 0, 0, 0], ["Cr", "1f", 0.5, 0.5, 0], ["Ni", "1d", 0.5, 0, 0.5], ["Ir", "1g", 0, 0.5, 0.5]], "relaxed_in": "r²SCAN", "starting_structure": "a calculated one from the Alexandria database"}, "ground_state": {"method": "r²SCAN", "program": "our DFT code", "energy_above_hull_meV_per_atom": 101, "magnetic_order": "ferromagnetic"}, "notes_on_the_results": {"notes": ["By Löwdin's projections in our DFT code, Ir's d orbitals hold 7.91 electrons, and dxy + dx²−y² − (dxz + dyz)/2 − dz² is +0.05, with z along the axis of Vzz. These counts move charge from anions to cations, so they compare only between sites with like neighbours, and to about 0.03 electron. A positive imbalance makes Vzz more positive, but uneven p orbitals, which aren't counted, often outweigh it.", "The gradient at Ir is less sure than the known error says.", "The gradient at Ni is less sure than the known error says. In our repeats of gradients over 0.3 × 10²¹ V/m² that passed our other checks, our DFT code's and VASP's sizes differed by over a quarter at 17 of 48 sites of Ni, against 4% of the sites of most other elements.", "At W, Cr and Ni, a coarser mesh of k-points may change the gradient by up to a quarter, or by 0.04 × 10²¹ V/m² where it is small."]}, "run_times": {"this_property": ["Our DFT code, r²SCAN single point with electric field gradients (4 atoms, 19,404 k-points, spin-polarised): 63 s on 16 vCPUs (Intel Xeon).", "Our DFT code, r²SCAN single point with electric field gradients on a coarser k-mesh as a check (4 atoms, 7,514 k-points, spin-polarised): 56 s on 16 vCPUs (Intel Xeon).", "Our DFT code, r²SCAN single point (4 atoms, 4,056 k-points, spin-polarised): 56 s on 16 vCPUs (AMD EPYC).", "Together these used 47 vCPU-minutes."]}}